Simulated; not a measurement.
{"title": "COF₂ breaking its C–F bond, on bare hexagonal La₂O₃(0001)", "sort": "an etchant's dissociation", "process": "chemical etching, by neutral molecules or atoms in a vacuum, with no ions, light or solvent", "equation": "the surface + COF₂(g) → COF (on 1 La and 1 O) + F (on 3 La), with the surface's La58–O85 formed", "notation": "A star marks an atom that is bound to the rest of the solid, a dot a dangling bond, and (g) one molecule or atom in the gas.", "surface": "bare hexagonal La₂O₃(0001).", "molecules": ["COF₂, carbonyl fluoride"], "series": [{"series": "A molecule breaks one of its bonds on a bare surface (the surface: bare hexagonal La₂O₃(0001))", "what_changes": "the etchant", "here": "COF₂"}, {"series": "A molecule breaks one of its bonds on a bare surface (the etchant: COF₂)", "what_changes": "the surface and its site", "here": "bare hexagonal La₂O₃(0001)"}], "method": {"slab": "The slab was cut from the bulk crystal, with 2 layers of five planes, of which the lowest is held. Its back is bare and relaxed. For this record DFT relaxed all but the 45 held atoms of the slab's 90 (La₃₆O₅₄), in a periodic cell of 11.79 by 11.79 Å at 120° (1.20 nm²) that is 25 Å high. The cell's sides and the held atoms' places were set beforehand, with our DFT code, another plane-wave PAW code.", "dft": "Plane-wave PAW DFT in VASP 6.6.1, with a cutoff of 500 eV, the Γ point alone, Gaussian smearing of 0.01 eV and a dipole correction. Each gas is one molecule in a box, at the same cutoff. The PAW datasets are VASP's C_GW_new, F_GW_new, La_GW and O_GW_new, whose projectors are applied in real space on slabs. Structures were converged on r²SCAN+rVV10's own forces, to 0.03 eV/Å unless a doubt says otherwise, by our optimiser, in which a learned potential only chooses the next point. Each energy is then a single point from a fresh start, with its total moment held at a whole number. Where a closed shell on a slab had orbitals that polarise easily, or a narrow gap, a start with opposed moments was tried too, and a triplet if that won, if the gap was narrow or, in r²SCAN+rVV10, if one atom had filled and empty levels close together. A molecule with a small gap was tried at other total moments. Other methods began from r²SCAN+rVV10's moments, and on a slab kept an open shell's total. The lowest state is given, and that search can miss a lower one. The values in HSE06-D3(BJ), rev-vdW-DF2 and RPBE are such single points on r²SCAN+rVV10's structures, and not those methods' own minima or saddles. RPBE has no dispersion term, so can put a state that dispersion binds, as it does a large adsorbed molecule, far too high. Short launches in RPBE start each run, seed its spins, and print the charges of r²SCAN+rVV10's orbitals, which they then hold still. Their energies and forces, of which VASP can warn, aren't used. HSE06's exact exchange is on VASP's coarser grid (PRECFOCK = Fast), which by an estimate puts about 1% of such cases off by 0.02 to 0.05 eV, or over 10% of a small value.", "search": "Paths were searched with the potential PET-MAD (PET-MAD-S 1.6, learned from r²SCAN without spin), with D3(BJ) added. From 1 choice of reacting atoms it relaxed 112 poses with the bonds half made, tried to climb from 19 of them to saddles, and drove the bonds from 10 other starts, and found 10 paths, repeats included. 2 of the lowest paths were then tried in DFT. The record gives one that runs downhill from the gas if there is one, and otherwise the lowest, preferring those without side reactions. Each saddle has a negative curvature in DFT, and was followed down on both sides. A lower path, or another reaction altogether, may exist. Any barrier between the gas and the path's start wasn't searched for in DFT. Beside those counts, a second search from 40 new starts, with another learned potential, offered DFT one further path. The path that is given came from it. The lowest product was sought from poses of the whole gas, and then by 197 relaxations in another learned potential, with the fragments set down at random sites or as in like cases' products. DFT relaxed 3 of the forms that those searches gave. The times that are listed leave out those searches' runs on the potentials.", "zero_point_terms": "They are harmonic, from the vibrations of 13 atoms at and around the reacting bonds, with all the others held. DFT's are from central differences of 0.03 Å, which soften the turning of an X–H, so that a free H₂'s or HF's reads up to about 200i cm⁻¹. "}, "known_errors": ["This sort of step hasn't been checked against measurements. Where 17 saddles from the same search were set against experiments, mostly for small molecules on silicon and metals, r²SCAN+rVV10's energy from the gas was off by 0.38 eV on average (70% of their mean size), and too low in 16. These checks, and any counts of repeated searches, are from calculations in our DFT code, another code. The quickest 26 of 28 steps that were searched afresh in both codes had the same sort of outcome, though in one a search found only a part of the path. Their r²SCAN+rVV10 barriers and other energies differed by a mean 0.018 eV (under 2%), and by at most 0.05 eV but for two reaction energies (0.13 and 0.28 eV), whose searches probably found different products. The other 2 weren't compared.", "In a random 44 steps with a whole barrier, a harder search from another seed moved that by a mean 0.04 eV (3%), and lowered no highest saddle by over 0.05 eV, but in two it found only a barrier 0.3 or 0.5 eV (5 or 48%) higher. Of eight with a partial or stray path, it lowered one by 1.05 eV (75% of those barriers' mean). Of 11 with no barrier, it gave a saddle in one. ", "Energies are electronic ones, extrapolated to no smearing, with no zero-point, thermal or entropy terms and no spin–orbit coupling. They hold for this slab and coverage, and the slab's size wasn't varied for this case.", "The usual search tries only some starts, at nearby pairs of sites, so for a dissociation it can miss a much easier route, such as an attack from another side or by a farther atom."], "doubts": ["Some of these results are doubtful; see the notes after them."], "reacting_bonds": {"mechanism_searched": "One C–F bond parts. The halves were drawn towards open atoms of the surface, but are free to end anywhere, or to part further.", "site_and_mechanism": "with F drawn to La and C to O", "bonds_to_break": ["F93–C91"], "pairs_that_the_search_drew_together": ["La73–F93", "O82–C91"]}, "outcome": "One saddle was found on the path. The lowest product found with no other bond of the gas parted is COF (on 2 La and 1 O) + F (on 3 La).", "values": [{"quantity": "barrier, for a later part of the step", "definition": "The energy of the saddle less that of the path's start.", "eV": {"r²SCAN+rVV10": 0.06, "HSE06-D3(BJ)": 0.09, "rev-vdW-DF2": 0.03, "RPBE": -0.01}, "agreement": "The slab's 3 methods with dispersion span 0.06 eV.", "zero_point_term_to_add_eV": {"r²SCAN+rVV10": -0.01}}, {"quantity": "saddle's energy from the gas, for a later part of the step", "definition": "The energy of the saddle less that of the reactants apart. It's negative where the saddle lies below the gas's level.", "eV": {"r²SCAN+rVV10": -1.95, "HSE06-D3(BJ)": -1.95, "rev-vdW-DF2": -1.72, "RPBE": -0.9}, "agreement": "The slab's 3 methods with dispersion agree on the sign, and span 0.23 eV, or 12% of r²SCAN+rVV10's value. RPBE, without dispersion, has the same sign as r²SCAN+rVV10.", "zero_point_term_to_add_eV": {"r²SCAN+rVV10": 0.03}}, {"quantity": "reverse barrier, for a part of the step", "definition": "The energy of the saddle less that of the path's end.", "eV": {"r²SCAN+rVV10": 0.71, "HSE06-D3(BJ)": 0.7, "rev-vdW-DF2": 0.64, "RPBE": 0.77}, "agreement": "The slab's 3 methods with dispersion span 0.07 eV, or 10% of r²SCAN+rVV10's value.", "zero_point_term_to_add_eV": {"r²SCAN+rVV10": -0.02}}, {"quantity": "adsorption energy, as an adduct", "definition": "The energy of the path's start less that of the reactants apart. It's negative where the gas binds, and includes the adduct's new bond (O82–C91 at 1.36 Å). Only places near the reacting sites were searched.", "eV": {"r²SCAN+rVV10": -2.02, "HSE06-D3(BJ)": -2.04, "rev-vdW-DF2": -1.75, "RPBE": -0.89}, "agreement": "The slab's 3 methods with dispersion agree on the sign, and span 0.29 eV, or 14% of r²SCAN+rVV10's value. RPBE, without dispersion, has the same sign as r²SCAN+rVV10.", "zero_point_term_to_add_eV": {"r²SCAN+rVV10": 0.04}}, {"quantity": "reaction energy", "definition": "The energy of the path's end less that of the reactants apart. It's negative where the step releases energy. The product is the minimum in which this path ends, and may not be the lowest.", "eV": {"r²SCAN+rVV10": -2.67, "HSE06-D3(BJ)": -2.65, "rev-vdW-DF2": -2.36, "RPBE": -1.66}, "agreement": "The slab's 3 methods with dispersion agree on the sign, and span 0.31 eV, or 12% of r²SCAN+rVV10's value. RPBE, without dispersion, has the same sign as r²SCAN+rVV10.", "zero_point_term_to_add_eV": {"r²SCAN+rVV10": 0.05}}, {"quantity": "reaction energy to the lowest product found", "definition": "The energy of the same bond's splitting, to the lowest product of a separate search over sites and conformers, which a learned potential proposed and DFT relaxed. No path to that product was calculated. This case's series take this value. In it C91 is bonded to O82, O92, F94 and La74; F93 is bonded to La79, La73 and La81. The lowest product also has La79–O82 parted, which its energy includes.", "eV": {"r²SCAN+rVV10": -2.89, "HSE06-D3(BJ)": -2.81, "rev-vdW-DF2": -2.54, "RPBE": -1.77}, "agreement": "The slab's 3 methods with dispersion agree on the sign, and span 0.35 eV, or 12% of r²SCAN+rVV10's value. RPBE, without dispersion, has the same sign as r²SCAN+rVV10."}], "states": {"about": "All of these are r²SCAN+rVV10's, unless a key names another method. An atom's number is its place in the cell, and a bonded neighbour is any atom within about 1.3 times the sum of the covalent radii, which at a saddle can be a mere contact. Energies count from the surface before the step, with any arriving gas far away. An imaginary wavenumber is from DFT's curvature along a direction that the optimiser's model gave, so its size is roughly a lower limit. Stiff vibrations are the harmonic ones above 1300 cm⁻¹, of the atoms around the reacting bonds alone. A slab's gap and edges are those of the whole thin slab at its k-points, surface states and underside included, so they aren't the material's own. Where a molecule has no bound empty level, its LUMO is a state of its box. The dipole is the whole cell's, and is positive where its positive end is on top. Bader's charges are from VASP's smooth valence density, in basins that critic2 found, and in tests lay up to 0.23 e from those of our DFT code (about 6% of Si's, and 10% of H's). ", "in_order": [{"state": "the surface before the step", "is": "a minimum", "bonded_neighbours_Å": {"La73": "O82 2.35, O84 2.35, O85 2.35, O64 2.72, O67 2.72, O68 2.72", "O82": "La73 2.35, La74 2.35, La79 2.35"}, "bader_charges_e": {"La73": 2.08, "O82": -1.37}, "gap_eV": {"r²SCAN+rVV10": 4.46, "HSE06-D3(BJ)": 5.39}, "band_edges_from_the_vacuum_eV": {"r²SCAN+rVV10": {"highest_filled": -5.8, "lowest_empty": -1.34}, "HSE06-D3(BJ)": {"highest_filled": -6.44, "lowest_empty": -1.05}}, "dipole_e_Å": 0.01}, {"state": "the arriving gas", "is": "a molecule of COF₂", "lengths_Å": {"F93–C91": 1.32}, "stiff_vibrations_per_cm": [1967], "bonded_neighbours_Å": {"C91": "O92 1.17, F93 1.32, F94 1.32", "F93": "C91 1.32"}, "bader_charges_e": {"C91": 2.46, "F93": -0.65}, "homo_lumo_gap_eV": {"r²SCAN+rVV10": 7.49, "HSE06-D3(BJ)": 9.05}}, {"state": "the path's start", "is": "a minimum", "energy_eV": -2.02, "lengths_Å": {"F93–C91": 1.48, "La73–F93": 2.67, "O82–C91": 1.36}, "stiff_vibrations_per_cm": [1507], "bonded_neighbours_Å": {"La73": "O84 2.30, O85 2.30, O82 2.47, O67 2.54, O68 2.77, O64 2.80, F93 2.67, C91 3.17", "O82": "C91 1.36, La73 2.47, La79 2.48, La74 2.52", "C91": "O92 1.24, O82 1.36, F93 1.48, F94 1.48, La74 2.91, La79 3.17, La73 3.17", "F93": "C91 1.48, La73 2.67"}, "bader_charges_e": {"La73": 2.11, "O82": -1.31, "C91": 2.3, "F93": -0.66, "sum over the atoms from the gas": -0.3}, "gap_eV": {"r²SCAN+rVV10": 4.45, "HSE06-D3(BJ)": 5.41}, "dipole_e_Å": -0.61, "other_bonds_since_the_reactants": "La73–C91, La74–C91, La74–O92, La79–C91 and La79–F94 formed"}, {"state": "the saddle", "is": "a saddle", "energy_eV": -1.95, "lengths_Å": {"F93–C91": 1.77, "La73–F93": 2.38, "O82–C91": 1.33}, "stiff_vibrations_per_cm": [1633], "bonded_neighbours_Å": {"La73": "O84 2.31, O85 2.31, O82 2.53, O67 2.66, O68 2.79, O64 2.82, F93 2.38, C91 3.17", "O82": "C91 1.33, La79 2.47, La73 2.53, La74 2.53", "C91": "O92 1.22, O82 1.33, F94 1.39, F93 1.77, La74 2.92, La73 3.17", "F93": "C91 1.77, La73 2.38"}, "bader_charges_e": {"La73": 2.13, "O82": -1.33, "C91": 2.33, "F93": -0.68, "sum over the atoms from the gas": -0.29}, "gap_eV": {"r²SCAN+rVV10": 4.43, "HSE06-D3(BJ)": 5.41}, "dipole_e_Å": -0.66, "other_bonds_since_the_reactants": "La74–C91, La74–O92 and La79–F94 formed"}, {"state": "the path's end", "is": "a minimum", "energy_eV": -2.67, "lengths_Å": {"F93–C91": 2.58, "La73–F93": 2.44, "O82–C91": 1.28}, "stiff_vibrations_per_cm": [1344, 1746], "bonded_neighbours_Å": {"La73": "O84 2.32, O85 2.35, O64 2.48, O82 2.70, O67 2.82, O68 2.84, F93 2.44", "O82": "C91 1.28, La79 2.50, La73 2.70, La74 2.94", "C91": "O92 1.22, O82 1.28, F94 1.34, La74 3.05", "F93": "La73 2.44, La77 2.55, La74 2.78"}, "bader_charges_e": {"La73": 2.13, "O82": -1.33, "C91": 2.41, "F93": -0.81, "sum over the atoms from the gas": -0.32}, "gap_eV": {"r²SCAN+rVV10": 4.26, "HSE06-D3(BJ)": 5.24}, "dipole_e_Å": -0.32, "other_bonds_since_the_reactants": "La58–O85, La74–C91, La74–O92, La74–F93 and La77–F93 formed, and La74–O82 parted"}]}, "structures": {"about": "Positions in Å of the reacting groups and the atoms that hold them, with the vacuum along +z. The minima and saddles are r²SCAN+rVV10's. The slab is periodic in its plane, so two bonded atoms may be printed a cell apart.", "the path's start": "O64 0.00 0.00 14.15; O67 3.89 0.02 14.20; O68 1.97 3.37 14.17; La73 2.10 1.05 15.67; La74 0.00 4.68 15.71; La77 3.94 4.53 15.67; La79 -2.11 1.05 15.67; O82 0.00 2.22 16.24; O84 1.98 -1.17 16.24; O85 3.97 2.26 16.25; C91 -0.01 2.45 17.58; O92 -0.01 3.63 17.98; F93 1.12 1.65 18.09; F94 -1.13 1.64 18.08", "the saddle": "O64 -0.05 0.04 14.18; O67 3.94 -0.02 14.17; O68 1.89 3.40 14.20; La73 2.07 1.07 15.72; La74 0.03 4.70 15.69; La77 3.95 4.55 15.67; La79 -2.12 1.02 15.64; O82 -0.09 2.25 16.31; O84 1.97 -1.19 16.17; O85 3.99 2.28 16.15; C91 -0.04 2.50 17.61; O92 0.10 3.63 18.06; F93 1.43 1.58 17.96; F94 -0.90 1.63 18.27", "the path's end": "O64 0.09 0.28 14.32; O67 3.87 -0.27 14.11; O68 1.64 3.51 14.20; La73 1.98 1.12 15.69; La74 0.05 4.61 15.82; La77 3.80 4.57 15.78; La79 -2.08 1.07 15.54; O82 -0.24 1.93 16.99; O84 1.96 -1.11 16.36; O85 4.03 2.24 15.43; C91 -0.20 2.59 18.08; O92 -0.47 3.77 18.25; F93 2.09 3.16 17.03; F94 0.18 1.86 19.14"}, "notes_on_the_results": {"doubts": ["The path starts from an adduct, with O82–C91 formed already. No saddle was located for that, and any adsorption energy may be an adduct's."]}, "run_times": ["search for the step's paths with the learned potential PET-MAD and D3(BJ) (94 atoms): 1,407 s on 16 vCPUs (AMD EPYC).", "starts for a second search with the learned potential PET-MAD and D3(BJ) (94 atoms): 414 s on 8 vCPUs (AMD EPYC).", "searches for saddles and their ends with a learned potential, and not DFT (94 atoms): 35 s on one shared H100.", "single points on a second search's paths with the learned potential PET-MAD and D3(BJ) (94 atoms): 89 s on 4 vCPUs (AMD EPYC).", "r²SCAN+rVV10 relaxation in VASP, with the learned potential PET-MAD choosing the steps, 4 runs (90 to 94 atoms): 860 to 1,498 s each on 32 vCPUs (AMD EPYC, Intel Xeon).", "r²SCAN+rVV10 single point in VASP, after a rough start in RPBE, 7 runs (90 to 94 atoms): 364 to 1,623 s each on 32 vCPUs (AMD EPYC, Intel Xeon).", "r²SCAN+rVV10 relaxation of a molecule in VASP, with the learned potential PET-MAD choosing the steps (4 atoms): 619 s on 8 vCPUs (AMD EPYC).", "r²SCAN+rVV10 single point of a molecule in VASP, after a rough start in RPBE (4 atoms): 80 s on 8 vCPUs (AMD EPYC).", "r²SCAN+rVV10 search for saddles and their ends in VASP, with the learned potential PET-MAD choosing the steps (94 atoms): 5,388 s on 32 vCPUs (AMD EPYC).", "rev-vdW-DF2 single point in VASP, after a rough start in RPBE, 5 runs (90 to 94 atoms): 422 to 951 s each on 16 vCPUs (AMD EPYC, Intel Xeon).", "RPBE single point in VASP, after a rough start in RPBE, 5 runs (90 to 94 atoms): 379 to 599 s each on 16 vCPUs (AMD EPYC, Intel Xeon).", "HSE06-D3(BJ) single point in VASP, after a rough start in RPBE, 5 runs (90 to 94 atoms): 705 to 4,599 s each on 32 vCPUs (AMD EPYC, Intel Xeon).", "rev-vdW-DF2 single point of a molecule in VASP, after a rough start in RPBE (4 atoms): 43 s on 8 vCPUs (AMD EPYC).", "RPBE single point of a molecule in VASP, after a rough start in RPBE (4 atoms): 26 s on 8 vCPUs (AMD EPYC).", "HSE06-D3(BJ) single point of a molecule in VASP, after a rough start in RPBE (4 atoms): 36 s on 8 vCPUs (AMD EPYC).", "r²SCAN+rVV10 force constants by finite differences in VASP, 4 runs (90 to 94 atoms): 8,593 to 18,085 s each on 32 vCPUs (AMD EPYC).", "r²SCAN+rVV10 force constants by finite differences in VASP (4 atoms): 555 s on 8 vCPUs (AMD EPYC)."]}